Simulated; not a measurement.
{"formula": "CaScGe", "space_group": "P4/nmm", "property": "plasma frequency and Fermi velocity", "method": {"name": "r²SCAN", "program": "The DFT code and BoltzTraP2 26.3.1", "known_error": "In our tests on 28 metals, its plasma frequencies missed the measured ones by 13% in the median and were mostly too high, most of all in the magnets Fe and FeSn, at 1.7 and 2.6 times the measured."}, "notes": ["BoltzTraP2 interpolated the bands from 324 irreducible k-points. The sums over the Fermi surface are at 300 K, without spin–orbit coupling. The plasma frequency is Drude's, unscreened. All electrons are taken to have one mean free path λ, which isn't calculated. Correlations that make electrons heavier are left out.", "These are the figures of the magnetic order that is given, and can change much with that order.", "The remaining notes are on the crystal's structure and ground state.", "r²SCAN can give a metal moments that are too large, or that the real one lacks, and can choose the wrong order."], "caution": "Some of these results are doubtful; see the notes after them.", "structure": {"origin_choice": 2, "cell": {"a": 4.432, "c": 7.6}, "sites": [["Ca", "2c", 0.25, 0.25, 0.3557], ["Sc", "2a", 0.75, 0.25, 0], ["Ge", "2c", 0.25, 0.25, 0.766]], "relaxed_in": "r²SCAN", "starting_structure": "a calculated one from the Alexandria database"}, "values": {"plasma_frequency_eV": 1.04, "rms_fermi_velocity_1e5_m_per_s": 2.89, "resistivity_times_mean_free_path_1e-16_ohm_m2": 135, "lowest_plasma_frequency_eV": 0.79, "highest_plasma_frequency_eV": 1.14, "resistivity_times_mean_free_path_along_best_axis_1e-16_ohm_m2": 116, "resistivity_times_mean_free_path_along_worst_axis_1e-16_ohm_m2": 206, "spin_polarisation_of_current_percent": 100}, "ground_state": {"method": "r²SCAN", "program": "dft", "energy_above_hull_meV_per_atom": 38, "magnetic_order": "ferromagnetic"}, "notes_on_the_results": {"notes": ["The plasma frequency is 1.14 eV in the ab plane and 0.79 along c, with a root mean square of 1.04.", "The resistivity times λ is 116 × 10⁻¹⁶ Ω m² in the ab plane and 206 along c, with a harmonic mean of 135.", "The mean plasma frequency is 1.04 eV for the majority spin and 0.02 eV for the minority spin, which add in squares. In these sums the two spins have 0.12 and 0.00 states per eV and atom. With one relaxation time, the current's spin polarisation is 100%, in favour of the majority spin.", "In this method it has few carriers, whose number rests on a slight overlap of the bands, so these figures are only rough."]}, "run_times": {"this_property": ["r²SCAN single point with band energies, 5 runs (6 atoms, 576 k-points, spin-polarised): from 10 s (bands at 324 k-points) to 22 s (bands at 320 k-points) on 16 vCPUs (AMD EPYC), summing to 79 s.", "BoltzTraP2, band interpolation and Boltzmann transport, 3 runs (6 atoms): from 3 s (7 bands, 60 irreducible k-points) to 4 s (8 bands, 324 irreducible k-points) on 4 vCPUs (AMD EPYC), summing to 11 s.", "Together these used 22 vCPU-minutes."]}}